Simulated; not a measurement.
{"formula": "Cu(BF4)F", "space_group": "C2/c", "property": "lattice thermal conductivity", "of": {"temperature_K": 600}, "method": {"name": "the phonons' Boltzmann equation with three-phonon, four-phonon and isotope scattering but none by spins, and wave-like tunnelling between branches, on forces from r²SCAN", "program": "The DFT code, phono3py 4.13 and FourPhonon 1.3, with our own scripts for the force constants", "known_error": "In our tests near 300 K, some in PBEsol, crystals that were too anharmonic for this method or had imaginary modes came out at 0.3 to 4 times the measured value."}, "notes": ["The crystal is taken as perfectly ordered, and any mixing of its elements on one kind of site, as in a solid solution, would usually lower the conductivity, and greatly if their masses differ widely.", "The forces are those of the antiferromagnetic state that was calculated, at 0 K. Heat that the spins carry is left out, and so is their scattering of phonons. That scattering would lower the lattice's part, above all where the spins are disordered. In our test at 300 K, MnF₂, MnO and MnTe, and NiO and Fe₂O₃ with a U, came out at 0.7 to 1.4 times their measured conductivities, but Cr₂O₃ at 3.4 times.", "An element's sites are numbered in the order in which the structure lists them.", "Wavevectors q are in the reciprocal axes of the conventional cell.", "The remaining notes are on the crystal's structure and ground state.", "r²SCAN can choose the wrong magnetic order, or give one to a crystal that really has none."], "caution": "Some of these results are doubtful; see the notes after them.", "values": {"conductivity_W_per_m_K": null}, "structure": {"cell": {"a": 6.926, "b": 7.978, "c": 6.825, "beta": 114.98}, "sites": [["Cu", "4a", 0, 0, 0], ["B", "4e", 0, 0.3346, 0.25], ["F", "4e", 0, 0.9131, 0.25], ["F", "8f", 0.0899, 0.2307, 0.1419], ["F", "8f", 0.1593, 0.4329, 0.4001]], "relaxed_in": "r²SCAN", "starting_structure": "a calculated one from the Alexandria database"}, "ground_state": {"method": "r²SCAN", "program": "dft", "energy_above_hull_meV_per_atom": 0, "magnetic_order": "antiferromagnetic"}, "notes_on_the_results": {"notes": ["The conductivity isn't settled, since at 600 K the calculated widths of its phonons are on average 36.5% of their frequencies, counting none as over 100%, and we trust this perturbation theory only up to 8%. Without four-phonon scattering, whose calculated rates are unsure once they are so high, the mean width would be 8.4%. The fitted force constants give no imaginary phonon.", "The solution itself came to 1.18 W/(m K), as a mean over directions. That and the figures below may be far off, and count as no values. In our tests, crystals that were too anharmonic mostly came out at 0.4 to 0.9 times their measured conductivities, but CuI at 4 times. The force constants were fitted to the forces in 100 randomly displaced supercells, with Born charges found by perturbation theory with PBEsol+U, on the crystal as relaxed in that, with a U of 7 eV on Cu.", "By direction, the solution came to 1.01 W/(m K) along a, 1.08 along b and 1.42 along c, and its principal values are 1.00, 1.08 and 1.45. The lowest lies 10° from a.", "The heat capacity is 3.03 MJ/(m³ K). In displacements as large as classical thermal motion's, the cubic forces are 23% of the harmonic ones. The strongest bonds set that figure, which says little of a loosely held atom. Over all the modes, most of which carry little heat, the phonons' widths are on average 36.5% of their frequencies, and would be 8.4% without four-phonon scattering. Four-phonon collisions make 44% of the scattering of those that carry the heat.", "Half of the heat is carried by phonons below 316 cm⁻¹, and nine tenths below 580, in a spectrum that reaches 1173 and whose widest gap runs from 783 to 962. Half is carried by free paths of over 0.45 nm, in modes that hold 4.1% of the heat capacity. Half is carried by phonons that are faster than 2.2 km/s, and half by those that live longer than 0.16 ps. These medians follow whichever modes still carry the heat, so more scattering can raise them.", "By frequency, in steps of 100 cm⁻¹ from zero, the shares of the heat are 21, 15, 10, 28, 13, 6 and 3%, with 4% above 700. By branch, counted from the lowest at each wavevector, the first 6 carry 9, 6, 3, 1, 0 and 0%, and the other 36 together 81%.", "These are the 8 modes with the largest shares of the heat on this mesh of 490 wavevectors, each with its number of equivalent wavevectors, its frequency, speed and lifetime, and their joint share: branch 1 at q = (1/7, 1/5, −1/7), ×4, 18 cm⁻¹, 1.7 km/s, 2.4 ps, 1.4%; branch 1 at q = (0, 0, 1/7), ×2, 12 cm⁻¹, 1.7 km/s, 4.1 ps, 1.3%; branch 2 at q = (0, 0, 1/7), ×2, 19 cm⁻¹, 3.0 km/s, 1.1 ps, 1.0%; branch 1 at q = (0, 1/5, 1/7), ×4, 18 cm⁻¹, 1.8 km/s, 1.4 ps, 0.9%; branch 2 at q = (1/7, 0, −1/7), ×2, 16 cm⁻¹, 2.6 km/s, 1.0 ps, 0.8%; branch 1 at q = (1/7, 0, −1/7), ×2, 14 cm⁻¹, 1.7 km/s, 2.3 ps, 0.8%; branch 2 at q = (1/7, 0, 0), ×2, 15 cm⁻¹, 1.9 km/s, 2.1 ps, 0.7%; branch 1 at q = (1/7, 0, 0), ×2, 13 cm⁻¹, 1.8 km/s, 2.0 ps, 0.7%. The modes nearest Γ also stand for the longer waves that the mesh misses, so their shares, and those of the lowest frequencies, depend on the mesh. The four-phonon rates are sampled at random, so the lifetime and share of a mode that is scattered mostly that way can be far off.", "It would be 42% higher without four-phonon scattering, the same with one isotope of each element, and 1% lower by relaxation times, which treat every collision as resisting the flow. Tunnelling between modes gives 85% of it, or 1.0 W/(m K), which is left out of the shares of the heat above. In grains of 100 nm, whose walls scatter every phonon, it is 1.18 W/(m K), or 100% as much. That includes 1.0 W/(m K) of tunnelling, which was calculated again with the walls' scattering added to the modes' widths. Of the heat in those grains, tunnelling aside, half is carried below 316 cm⁻¹ and nine tenths below 580, and the lowest three branches carry 17%. With tunnelling, the conductivity within such a grain is 1.01 W/(m K) along a, 1.08 along b and 1.42 along c. Tunnelling isn't calculated again for the mean values without four-phonon scattering and with one isotope of each element, but is held at 1.0 W/(m K).", "By the fitted force constants, the lowest optical mode at Γ is 34 cm⁻¹, with 96% of its kinetic energy on F (68% on F3 and 22% on F2); and the lowest mode of the waves that double the cell, at q = (1/2, 1/2, 0), is 33 cm⁻¹, with 58% of its kinetic energy on F (25% on F2 and 22% on F3) and 37% on Cu. Under 40 cm⁻¹ the fit can be off by tens of cm⁻¹, and can hide a weak instability. A mode can be low because its atoms are heavy, so these shares needn't show which atom is held most loosely.", "At 600 K its phonons are strongly damped. Heat then also shifts their frequencies, which is left out, and can change the value by a third or more. The widths and the four-phonon share may be too high, and the conductivity too low, since the crystal has stiff bonds, with phonons up to 1173 cm⁻¹, and where such bonds swing, as in a molecular ion, this method can overstate four-phonon scattering.", "A separate calculation of its harmonic spectrum, by frozen waves, found no imaginary mode at its own wavevectors.", "The remaining notes are on the crystal's structure and ground state.", "Learned potentials relaxed some other structures of this formula and put them higher, and DFT didn't calculate them, so one may still be lower.", "Without a U, the gap in r²SCAN of a compound with moments on an open d shell can be several times too narrow."]}, "run_times": {"this_property": ["Drawing of randomly displaced supercells: 2 s on 4 vCPUs (AMD EPYC).", "r²SCAN single point, 104 runs (spin-polarised): from 10 s (56 atoms, 2×2×2 k-mesh) to 50 s (70 atoms, 24 k-points) on 16 vCPUs (AMD EPYC), summing to 34 min.", "PBEsol+U single point, 4 runs (14 atoms, spin-polarised): from 9 s (32 k-points, light settings) to 15 s (63 k-points) on 4 vCPUs (AMD EPYC), summing to 47 s.", "PBEsol+U single point (14 atoms, 245 k-points, spin-polarised): 19 s on 16 vCPUs (AMD EPYC).", "PBEsol+U search for the lowest filling of the orbitals, 2 runs (14 atoms, 18 k-points, spin-polarised, light settings): 7 to 9 s each on 4 vCPUs (AMD EPYC).", "PBEsol+U relaxation (14 atoms, 63 k-points, spin-polarised, 7 steps): 15 s on 16 vCPUs (AMD EPYC).", "PBEsol+U single point with band energies, 2 runs (14 atoms, 245 k-points, spin-polarised): 21 s (bands at 58 k-points) and 25 s (bands at 182 k-points) on 16 vCPUs (AMD EPYC).", "PBEsol+U DFPT permittivity and Born charges with their ground state (14 atoms, 63 k-points, further k-points of its own for the field's response, spin-polarised): 27 s on 16 vCPUs (AMD EPYC).", "phono3py and FourPhonon, phonon Boltzmann transport with three-phonon scattering and randomly sampled four-phonon processes, after a fit of force constants to given forces (14 atoms, 490 three-phonon q-points): 6.0 min on 16 vCPUs (AMD EPYC).", "Together these used 11 vCPU-hours."]}}